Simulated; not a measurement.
{"material": "amorphous Y₀.₈Be₀.₂O₁.₄ on Si", "family": "amorphous insulators on silicon, germanium and other cubic channels", "design": {"channel": "Si", "host": "Y", "guest": "Be", "share": 0.2, "nitrogen": 0}, "what": "one cell of amorphous Y₀.₈Be₀.₂O₁.₄", "formula": "Be9Y36O63", "method": "Quenched from the melt with the learned potential PET-MAD, which also gave the vibrations, and relaxed with its cell in r²SCAN (our DFT code). The gap with vibrations is from one snapshot, so its difference from the gap at rest is noisy. A gap is at Γ. It passes over one filled level for every 20 anions, and up to as many empty ones that are spread over fewer than ten atoms. The optical permittivity is from r²SCAN in VASP.", "check_against_measurements": {"summary": "This method failed its check, against internal photoemission from one group on 12 channels and photoemission from seven groups on silicon. Between channels, a change in the insulator's conduction edge over the channel's valence edge was 0.68 eV off (root mean square), where 0.5 was allowed and predicting no change gives 0.70. A change of insulator was 0.69 eV off for electrons, against 0.64, and 0.87 for holes, against 0.92. Without silica, both were about twice as far off as predicting no change. Against internal photoemission, the conduction edges of insulators other than silica lay 0.5 eV too low on silicon, on average, and 0.5 eV too high on germanium. Barriers for holes were 0.7 eV too high on average, and Al₂O₃'s and HfO₂'s on silicon 0.9 to 2.3 eV too high. Nine of the alloy channels weren't compared, SiGe among them. The channel's gap, which the barrier for electrons subtracts, is unchecked, as are the density, the permittivity and the bonds.", "properties": {}}, "caveats": ["By our own rule, a cell is partly crystallised if its cations' strongest Bragg peak is over half a perfect crystal's. Glassy ones have 0.15 to 0.4 of it, and some lie between.", "The hybrid's gaps of these glasses can miss those of real films by about 2 eV either way. Silica's is 9.9 eV against a measured 8.9 (Afanas'ev and Stesmans, 2000)."], "quench_ps": 13.8, "partly_crystallised": false, "density_g_cm3": 4.837, "optical_permittivity_zz": 3.773, "gap_ev": {"r2scan": 4.354, "hse06": 5.329, "dielectric_dependent_pbe0": 6.201, "dielectric_dependent_pbe0_with_vibrations": 5.867}, "cations": {"Be": {"anions_around": 3.667, "median_bond_angstrom": 1.617}, "Y": {"anions_around": 6.556, "median_bond_angstrom": 2.306}}, "largest_force_left_ev_angstrom": 0.05, "structure_from_learned_potential": {"lattice_angstrom": [[11.405, 0.0, 0.0], [0.0, 11.405, 0.0], [0.0, 0.0, 11.405]], "sites_fractional": [["Y", 0.7053, 0.456, 0.6115], ["O", 0.8652, 0.1358, 0.0394], ["O", 0.5645, 0.4139, 0.2642], ["Y", 0.9125, 0.2031, 0.5306], ["Y", 0.4086, 0.2418, 0.9167], ["Y", 0.2051, 0.4575, 0.9656], ["O", 0.0499, 0.158, 0.2092], ["Y", 0.0788, 0.4878, 0.5309], ["Y", 0.1186, 0.963, 0.2374], ["O", 0.0246, 0.0809, 0.6263], ["Be", 0.6094, 0.6702, 0.4332], ["O", 0.2194, 0.4772, 0.1649], ["Y", 0.4003, 0.3706, 0.1822], ["Y", 0.1692, 0.2154, 0.7116], ["Y", 0.27, 0.8625, 0.9432], ["Y", 0.7461, 0.6193, 0.9181], ["Y", 0.8719, 0.7164, 0.2875], ["Y", 0.5845, 0.9252, 0.928], ["Y", 0.9687, 0.7896, 0.0359], ["O", 0.004, 0.0317, 0.3956], ["O", 0.8745, 0.9297, 0.9211], ["O", 0.0126, 0.8015, 0.4285], ["O", 0.3957, 0.4349, 0.9968], ["Y", 0.4224, 0.0652, 0.1544], ["O", 0.0241, 0.3415, 0.6569], ["O", 0.4031, 0.0324, 0.9428], ["Be", 0.1437, 0.7579, 0.4435], ["O", 0.5088, 0.2192, 0.0938], ["O", 0.2034, 0.8159, 0.5643], ["O", 0.1436, 0.9697, 0.0456], ["O", 0.7708, 0.4429, 0.8015], ["O", 0.214, 0.0143, 0.7401], ["O", 0.2528, 0.479, 0.6162], ["O", 0.693, 0.4399, 0.0076], ["Y", 0.6514, 0.2746, 0.3716], ["O", 0.8035, 0.3711, 0.4647], ["O", 0.5035, 0.1347, 0.3834], ["O", 0.5843, 0.3014, 0.8606], ["O", 0.0497, 0.662, 0.1743], ["Y", 0.2387, 0.6625, 0.2339], ["O", 0.2092, 0.1963, 0.5184], ["Y", 0.1005, 0.1832, 0.0258], ["O", 0.0262, 0.1651, 0.85], ["Y", 0.1625, 0.0008, 0.5216], ["Y", 0.4046, 0.2238, 0.525], ["Y", 0.8872, 0.7276, 0.5715], ["O", 0.6952, 0.7949, 0.8365], ["Y", 0.0188, 0.4638, 0.1882], ["O", 0.6927, 0.0836, 0.9006], ["Be", 0.0054, 0.7303, 0.7815], ["O", 0.7678, 0.1178, 0.4246], ["O", 0.9098, 0.6991, 0.8756], ["Be", 0.8312, 0.8284, 0.8277], ["O", 0.5685, 0.9409, 0.1105], ["O", 0.3455, 0.7584, 0.0892], ["Y", 0.5752, 0.7123, 0.684], ["O", 0.8203, 0.6822, 0.0966], ["O", 0.9144, 0.5775, 0.4536], ["O", 0.3451, 0.352, 0.379], ["O", 0.4368, 0.8172, 0.826], ["O", 0.5782, 0.5559, 0.5029], ["O", 0.0447, 0.3748, 0.3673], ["Y", 0.6907, 0.2444, 0.0372], ["O", 0.276, 0.2229, 0.1288], ["O", 0.8112, 0.2286, 0.6883], ["O", 0.5781, 0.3017, 0.5699], ["O", 0.8485, 0.4992, 0.2606], ["O", 0.5831, 0.6623, 0.06], ["Y", 0.1862, 0.2438, 0.3261], ["Y", 0.6361, 0.1786, 0.7213], ["Y", 0.8691, 0.0948, 0.236], ["Y", 0.6388, 0.9701, 0.4645], ["O", 0.109, 0.8038, 0.8491], ["O", 0.4703, 0.9236, 0.3278], ["Be", 0.9363, 0.9139, 0.4167], ["Y", 0.0265, 0.9812, 0.7898], ["O", 0.4017, 0.1837, 0.7206], ["Be", 0.8661, 0.4673, 0.3917], ["O", 0.2807, 0.0639, 0.3142], ["Be", 0.8179, 0.0486, 0.9507], ["O", 0.0258, 0.3798, 0.0099], ["O", 0.4133, 0.66, 0.3284], ["O", 0.3976, 0.6774, 0.6064], ["Be", 0.6434, 0.4257, 0.8692], ["Y", 0.2306, 0.6644, 0.6964], ["O", 0.2605, 0.6174, 0.8812], ["Y", 0.399, 0.9916, 0.716], ["O", 0.0382, 0.64, 0.675], ["O", 0.2163, 0.8301, 0.3357], ["Y", 0.4432, 0.6156, 0.9429], ["O", 0.915, 0.844, 0.7166], ["O", 0.1904, 0.6218, 0.4276], ["O", 0.6701, 0.6858, 0.3098], ["O", 0.9319, 0.8974, 0.202], ["Y", 0.5234, 0.7781, 0.2031], ["O", 0.7449, 0.6391, 0.6502], ["O", 0.749, 0.239, 0.2153], ["O", 0.5882, 0.0043, 0.653], ["Y", 0.3758, 0.8042, 0.4604], ["Y", 0.6805, 0.5324, 0.1778], ["Be", 0.4013, 0.0309, 0.3855], ["O", 0.2251, 0.2877, 0.8832], ["O", 0.5743, 0.5536, 0.8187], ["O", 0.3694, 0.003, 0.523], ["Y", 0.9216, 0.3268, 0.8152], ["O", 0.809, 0.87, 0.4346], ["O", 0.5776, 0.7883, 0.5013], ["Y", 0.3846, 0.524, 0.4771]]}, "structure_after_r2scan": {"lattice_angstrom": [[11.628, 0.184, -0.14], [0.184, 11.225, 0.144], [-0.14, 0.144, 11.29]], "sites_fractional": [["Y", 0.7322, 0.4664, 0.5929], ["O", 0.8545, 0.1447, 0.0269], ["O", 0.5648, 0.4222, 0.2613], ["Y", 0.9038, 0.1854, 0.5308], ["Y", 0.412, 0.2442, 0.9179], ["Y", 0.2047, 0.4674, 0.9657], ["O", 0.0498, 0.1715, 0.2072], ["Y", 0.0806, 0.4851, 0.5425], ["Y", 0.1162, 0.9673, 0.2372], ["O", 0.0425, 0.0892, 0.628], ["Be", 0.6056, 0.6718, 0.4319], ["O", 0.2102, 0.4599, 0.1728], ["Y", 0.4035, 0.3674, 0.1875], ["Y", 0.1744, 0.222, 0.7148], ["Y", 0.2676, 0.8611, 0.9394], ["Y", 0.7489, 0.6211, 0.9073], ["Y", 0.8572, 0.7242, 0.2807], ["Y", 0.5863, 0.9137, 0.9433], ["Y", 0.9673, 0.7896, 0.0313], ["O", 0.999, 0.0247, 0.3988], ["O", 0.8732, 0.9356, 0.9138], ["O", 0.0028, 0.7816, 0.4181], ["O", 0.3916, 0.4401, 0.0037], ["Y", 0.4256, 0.0618, 0.1568], ["O", 0.0211, 0.3436, 0.668], ["O", 0.4113, 0.0315, 0.9477], ["Be", 0.1371, 0.7531, 0.4381], ["O", 0.5124, 0.2193, 0.0999], ["O", 0.1947, 0.8172, 0.5557], ["O", 0.158, 0.9787, 0.0494], ["O", 0.7619, 0.4223, 0.786], ["O", 0.2237, 0.9979, 0.7551], ["O", 0.2565, 0.4764, 0.6297], ["O", 0.699, 0.4442, 0.9998], ["Y", 0.6505, 0.273, 0.3675], ["O", 0.8078, 0.3491, 0.4523], ["O", 0.4952, 0.1304, 0.3735], ["O", 0.578, 0.3069, 0.8596], ["O", 0.0569, 0.6578, 0.1578], ["Y", 0.2361, 0.6523, 0.2364], ["O", 0.2133, 0.2108, 0.5212], ["Y", 0.1222, 0.1868, 0.028], ["O", 0.0434, 0.1641, 0.8557], ["Y", 0.1684, 0.0101, 0.5196], ["Y", 0.4096, 0.219, 0.5263], ["Y", 0.8864, 0.7245, 0.5738], ["O", 0.6981, 0.8037, 0.831], ["Y", 0.0115, 0.4684, 0.1762], ["O", 0.6789, 0.0785, 0.9038], ["Be", 0.0055, 0.734, 0.7833], ["O", 0.7628, 0.1095, 0.4119], ["O", 0.9091, 0.6987, 0.8709], ["Be", 0.831, 0.8352, 0.8207], ["O", 0.5754, 0.9363, 0.1274], ["O", 0.3467, 0.7482, 0.0912], ["Y", 0.5751, 0.7131, 0.6824], ["O", 0.821, 0.681, 0.0912], ["O", 0.896, 0.5468, 0.4938], ["O", 0.3489, 0.356, 0.3833], ["O", 0.4445, 0.8156, 0.8311], ["O", 0.5826, 0.5605, 0.5107], ["O", 0.0306, 0.3848, 0.3714], ["Y", 0.6844, 0.2485, 0.0326], ["O", 0.2863, 0.2173, 0.136], ["O", 0.8231, 0.1932, 0.6989], ["O", 0.5812, 0.3014, 0.5608], ["O", 0.8574, 0.5149, 0.2706], ["O", 0.5873, 0.6718, 0.0562], ["Y", 0.1856, 0.2602, 0.3269], ["Y", 0.6424, 0.1844, 0.7209], ["Y", 0.8727, 0.1081, 0.2276], ["Y", 0.6332, 0.9718, 0.4571], ["O", 0.0991, 0.8063, 0.8627], ["O", 0.443, 0.9223, 0.3173], ["Be", 0.9336, 0.905, 0.4094], ["Y", 0.0279, 0.9852, 0.7902], ["O", 0.395, 0.1885, 0.7235], ["Be", 0.8906, 0.4458, 0.3939], ["O", 0.26, 0.0681, 0.3315], ["Be", 0.8079, 0.0508, 0.9442], ["O", 0.0282, 0.3859, 0.999], ["O", 0.4092, 0.6533, 0.3363], ["O", 0.397, 0.6794, 0.6089], ["Be", 0.6414, 0.4287, 0.8568], ["Y", 0.2314, 0.6654, 0.6929], ["O", 0.2651, 0.6305, 0.8817], ["Y", 0.4055, 0.9937, 0.7245], ["O", 0.0434, 0.6432, 0.6797], ["O", 0.2066, 0.8217, 0.3286], ["Y", 0.4469, 0.6178, 0.9429], ["O", 0.9166, 0.8503, 0.711], ["O", 0.1884, 0.615, 0.4316], ["O", 0.666, 0.6821, 0.309], ["O", 0.9312, 0.9037, 0.1957], ["Y", 0.5133, 0.7697, 0.2059], ["O", 0.7482, 0.645, 0.6637], ["O", 0.7563, 0.2616, 0.2098], ["O", 0.5834, 0.021, 0.6387], ["Y", 0.3664, 0.8042, 0.4576], ["Y", 0.6895, 0.5276, 0.1753], ["Be", 0.3883, 0.0315, 0.3856], ["O", 0.2309, 0.2949, 0.8886], ["O", 0.5759, 0.5584, 0.8179], ["O", 0.369, 0.0008, 0.5263], ["Y", 0.9214, 0.3152, 0.8242], ["O", 0.8069, 0.8648, 0.4299], ["O", 0.5707, 0.7919, 0.4941], ["Y", 0.3924, 0.5193, 0.4898]]}, "run_times": ["r²SCAN and HSE06 on the channel's crystal in our DFT code (8 atoms): 26 s on 16 vCPUs (Intel Xeon).", "melt, quench and vibrations of the glass with PET-MAD, 6 runs (108 atoms): 1,020 to 1,304 s each on 4 vCPUs (Intel Xeon).", "r²SCAN relaxation of the glass in our DFT code, 6 runs (108 atoms): 261 to 373 s each on 16 vCPUs (Intel Xeon).", "levels of the glass in our DFT code, once with HSE06 and twice with dielectric-dependent PBE0, 6 runs (108 atoms): 363 to 672 s each on 16 vCPUs (AMD EPYC, Intel Xeon).", "melt and quench of the insulator on the channel with PET-MAD, 10 runs (224 atoms): 457 to 1,661 s each on 16 vCPUs (AMD EPYC, Intel Xeon).", "r²SCAN relaxation of the stack in our DFT code, 10 runs (224 atoms): 122 to 315 s each on 16 vCPUs (AMD EPYC, Intel Xeon)."]}